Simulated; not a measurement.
{"formula": "Nb4CAs2", "space_group": "Pbam", "property": "optical response and colour of a metal", "method": {"name": "r²SCAN", "program": "dft", "known_error": "In our tests on 21 metals, its reflectance near 633 nm missed the measured one by 4 percentage points in the median, but by 19 to 28 in copper, TiN and AuAl₂, and in an earlier test by 38 in VN."}, "notes": ["The spectrum is that of independent particles, without local fields or spin–orbit coupling. The free electrons' damping isn't calculated, but taken as 0.1 eV. The transitions between bands are smeared by 0.1 eV, and their lifetimes, which would smooth peaks and dips, are left out.", "A reflectance is a flat surface's at normal incidence, and the colour is that of its mirror reflection in daylight. They and ε are means over polarisations. The film is free-standing and has that mean ε, and the sunlight is AM1.5G. The sphere is far smaller than the wavelength, and a value for a range is a mean over photon energy.", "The lowest plasmon is taken as the first energy at which ε₁ rises through zero with an ε₂ under 2, or under 5 if that zero is sharp. The strongest peak of energy loss can lie far higher. Over 8 eV ε₁ often grazes zero, so the plasmon can be many eV wide, and another zero could have counted. Its energy hasn't been tested against measurement."], "values": {"unscreened_plasma_energy_of_free_electrons_eV": 3.64, "least_unscreened_plasma_energy_over_polarisations_eV": 2.86, "polarisation_of_plasmon_and_onset": "along b", "lowest_plasmon_eV": 20.98, "interband_onset_eV": null, "reflectance_percent": {"450 nm": 50, "550 nm": 54, "633 nm": 54, "650 nm": 54}, "permittivity_at_633_nm": {"ε1": 1.8, "ε2": 22}, "interband_ε2": {"0.5 eV": 70, "0.75 eV": 45, "1 eV": 36, "1.25 eV": 32, "1.5 eV": 27, "2 eV": 22, "3 eV": 14, "5 eV": 13}, "colour_CIELAB": {"L*": 78, "a*": -1, "b*": 4, "C*": 4}, "sunlight_absorbed_by_an_opaque_piece_percent": 43, "daylight_through_a_10_nm_film_percent": 21, "width_of_hyperbolic_range_eV": 0.0, "absorption_of_a_small_sphere_in_water_um2_per_um3": {"400 to 700 nm": 14, "700 to 1350 nm": 4.7}, "mean_interband_ε2_from_800_to_2500_nm": 39}, "structure": {"cell": {"a": 6.628, "b": 10.059, "c": 3.363}, "sites": [["Nb", "4g", 0.1234, 0.198, 0], ["Nb", "4h", 0.1945, 0.9322, 0.5], ["C", "2a", 0, 0, 0], ["As", "4h", 0.0778, 0.6521, 0.5]], "relaxed_in": "r²SCAN", "starting_structure": "a calculated one from the Alexandria database"}, "ground_state": {"method": "r²SCAN", "program": "dft", "energy_above_hull_meV_per_atom": 59, "magnetic_order": "none"}, "notes_on_the_results": {"notes": ["The free electrons' plasma energy is 3.64 eV (3.4 along a, 4.5 along b and 2.9 along c). The plasmon is given for light polarised along b, where the crystal conducts best. That polarisation's ε₁ first rises through zero at 1.75 eV, but with an ε₂ of 23 that is too damped to count as a plasmon. The lowest zero that is sharp, or has little loss, is the plasmon at 20.98 eV.", "For light polarised along b, the ε₂ of the transitions between bands is already over 1 at 0.3 eV, the lowest energy that is looked at, so no onset is given. A clear window, in which it stays under 1 just above the plasmon, is looked for only where the plasmon lies under 5 eV.", "At 633 nm, by axis, ε is −1.3 + 23i along a, 1.4 + 23i along b and 5.1 + 20i along c. Depending on the polarisation, it reflects 57% along a, 55% along b and 50% along c, a contrast of 7 points.", "The absorption of a small sphere of it in water has no strong, clear peak between 0.5 and 5 eV, but rises to 35 μm² per μm³ by 5 eV. The sphere's plasmon needs ε₁ near −3.5 and a small ε₂.", "From 1.80 eV to 3.17 eV, ε₁ is negative for one polarisation and positive for another, and that is the widest of several such stretches. But to count as hyperbolic it has to be larger in size than ε₂ in both, and no such range is 0.05 eV wide. Within that stretch it comes nearest at 2.82 eV, where ε is −0.87 + 16i along a, −1.9 + 15i along b and 1.8 + 14i along c."]}, "run_times": {"this_property": ["r²SCAN single point with independent-particle optics (14 atoms, 270 k-points, 135-point k-mesh for the optics, 196 bands, k·p interpolation between the k-points): 2.8 min on 4 vCPUs (Intel Xeon)."]}}